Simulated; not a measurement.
{"formula": "SmOF", "space_group": "R-3m", "property": "point defect", "of": {"defect": "O on F's site"}, "method": {"name": "DD-RSH-CAM supercell at one k-point, with the atoms held where r²SCAN left them after a search in PBEsol, and corrected for its size", "program": "VASP 6.6.1, with our DFT code for the band gap and the permittivities, and pydefect 0.10.1 for the correction"}, "notes": ["Charges from +1 to −1 were calculated, in a supercell of 66 atoms whose images lie 10.3 Å apart. There, at one mean-value k-point, away from Γ, VASP relaxed nine defect structures with PBEsol, and then, with r²SCAN, the best at each charge that the defect held. A relaxation stops, often at its first step in the second functional, once it is predicted to gain under 4 meV more in the first or 8 meV in the second, and that gain is counted. One that runs out of steps may have up to 50 meV left. The size correction (after Kumagai and Oba) uses a static permittivity of 11.7 to 12.7 by axis.", "Only the nearest neighbours are listed, so longer bonds may be left out.", "The remaining notes are on the crystal's structure and ground state.", "Sm is calculated as trivalent, with its 4f electrons held in the core, so their moment and levels are left out. Its PAW file is pslibrary's, regenerated with an added f projector that was set by agreement with VASP.", "Sm's empty 4f level may really lie below the conduction band, and narrow the gap.", "The gap in r²SCAN is usually too narrow, unless a real 4f level lies inside it."], "caution": "Some of these results are doubtful; see the notes after them.", "structure": {"cell": {"a": 3.898, "c": 19.401}, "sites": [["Sm", "6c", 0, 0, 0.2419], ["O", "6c", 0, 0, 0.1215], ["F", "6c", 0, 0, 0.3697]], "relaxed_in": "r²SCAN", "starting_structure": "a calculated one from the Materials Project"}, "values": {"host_band_gap_eV": 8.0, "stable_charges": [1, 0, -1], "transition_levels": [{"charges": "+1/0", "above_valence_band_eV": 0.46, "below_conduction_band_eV": 7.54}, {"charges": "0/-1", "above_valence_band_eV": 2.45, "below_conduction_band_eV": 5.54}]}, "ground_state": {"method": "r²SCAN", "program": "our DFT code", "energy_above_hull_meV_per_atom": 0, "magnetic_order_without_4f_moments": "none"}, "notes_on_the_results": {"notes": ["VASP then ran DD-RSH-CAM on three of the defect's structures and on the perfect cell, with the atoms held. Those are the states that were stable in r²SCAN or might become so, and the hybrid hasn't tested any other charge. The valence-band top is the perfect cell's highest level, moved by r²SCAN's step from its k-point to the true top, and the gap of 8.0 eV is DD-RSH-CAM's by our DFT code. The 4f electrons of Sm are held in the core, so any band edge, level or trapping that they would bring is left out. DD-RSH-CAM's share of exact exchange falls from 100% at short range to 30% at long range, which is the inverse of the crystal's electronic permittivity, and is half way between at 0.3 Å.", "As the Fermi level rises through the gap, the defect's charge goes from +1 to 0, then −1. (+1/0) lies 0.46 eV above the valence-band top and 7.54 eV below the conduction-band bottom. (0/−1) lies 2.45 eV above the valence-band top and 5.54 eV below the conduction-band bottom.", "Counting from the valence-band top, the study from r²SCAN's energies, in HSE06's gap of 6.2 eV, has (0/−1) at 1.12 eV. That puts (0/−1) 5.12 eV below HSE06's conduction-band bottom.", "At a charge of −1, it has 4 Sm at 2.35 Å, 3 F at 2.75 Å and 3 O at 2.84 Å, where F had 4 Sm at 2.49 Å, 3 F at 2.66 Å and 3 O at 2.79 Å. At a charge of 0, with one unpaired electron and 80% of the atoms' spin on one O, it has 4 Sm at 2.42 to 2.52 Å, 3 O at 2.61 to 2.84 Å and 3 F at 2.71 to 2.75 Å, where F had 4 Sm at 2.49 Å, 3 F at 2.66 Å and 3 O at 2.79 Å. At a charge of +1, it has 3 F at 1.54 to 2.77 Å, 2 Sm at 2.39 Å and 2 O at 2.89 Å, where F had 4 Sm at 2.49 Å, 3 F at 2.66 Å and 3 O at 2.79 Å (of which 2 Sm are now 3.07 Å away and 1 O is now 3.42 Å away), and lies 0.7 Å off the site.", "At a charge of +1, DD-RSH-CAM leaves a force of 1.9 eV/Å, net of any in the perfect cell, on an atom, so that state might gain up to some tenths of an eV by relaxing.", "In the study in r²SCAN, the last hole at a charge of +1 is bound hardly more deeply, if at all, than one that traps itself in the perfect crystal, which gains 0.76 eV with its self-interaction avoided. So it may belong or pass to the host, and that charge may not be stable. In our tests on nine oxides of Zn, Cd or main-group metals, DD-RSH-CAM's gap was always wider than the measured one, by 0.7 eV on average. So this gap may be too wide, and levels may lie nearer one edge or both than is given."], "on_the_method": {"known_error": "This sort of defect wasn't checked systematically, but donors' levels deeper than 0.1 eV were 0.4 eV from measured ones on average, and anion vacancies' 0.2 eV."}}, "run_times": {"this_property": ["Our DFT code, r²SCAN DFPT permittivity and Born charges with their ground state (6 atoms, 108 k-points): 32 s on 4 vCPUs (AMD EPYC).", "Our DFT code, RPA@r²SCAN dielectric matrix at one q-point with its ground state (6 atoms, 4 k-points, 764 empty bands, 150 eV screening cutoff): 8 s on 4 vCPUs (Intel Xeon).", "Our DFT code, DD-RSH-CAM single point (6 atoms, 64 k-points): 12 s on 16 vCPUs (Intel Xeon).", "Our DFT code, DD-RSH-CAM's screened stand-in single point with band energies (6 atoms, 64 k-points, bands at 2 k-points): 35 s on 16 vCPUs (Intel Xeon).", "Our DFT code, r²SCAN single point (6 atoms, 108 k-points): 3 s on 4 vCPUs (Intel Xeon 6975P-C).", "Our DFT code, HSE06 single point with band energies (6 atoms, 64 k-points, bands at 2 k-points): 18 s on 16 vCPUs (Intel Xeon).", "Our DFT code, r²SCAN single point with band energies (6 atoms, 256 k-points, bands at 4 k-points): 9 s on 4 vCPUs (Intel Xeon Platinum 8259CL).", "Our DFT code, r²SCAN DFPT Γ-point phonons, permittivity and Born charges with their ground state (6 atoms, 108 k-points): 70 s on 4 vCPUs (AMD EPYC).", "pydefect, finite-size charge corrections, 10 runs: 2 to 3 s each on 4 vCPUs (AMD EPYC), summing to 21 s.", "Its runs, timed or not, include those on the perfect crystal, and the semilocal search for the defect's structures."]}}